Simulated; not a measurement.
{"formula": "CoPdO2", "space_group": "R-3m", "property": "relaxed structure and ground state", "method": {"name": "LAK", "program": "VASP 6.6.1", "in_general": "The crystal is relaxed with density functional theory in VASP, a plane-wave PAW code, using LAK, a meta-GGA functional, with spin. DFT starts from a learned potential's guess (PET-MAD or PET-OMat) where that lies near the starting structure, and from the starting structure too where the guess goes far. A few collinear magnetic orders are tried wherever a moment survives, and the relaxation keeps the starting symmetry unless such an order lowers it. All this is at 0 K, for perfectly ordered crystals, without zero-point energy, spin–orbit coupling, a Hubbard U or long-range dispersion forces. VASP gives the energies, forces and stresses, and our own optimiser moves the atoms and the cell, with the stress corrected for the finite cutoff."}, "structure": {"cell": {"a": 2.887, "c": 17.994}, "sites": [["Co", "3a", 0, 0, 0], ["Pd", "3b", 0, 0, 0.5], ["O", "6c", 0, 0, 0.3868]], "relaxed_in": "LAK", "starting_structure": "a calculated one from the Materials Project", "before_relaxation": {"space_group": "R-3m", "cell": {"a": 2.863, "c": 17.873}, "sites": [["Co", "3a", 0, 0, 0], ["Pd", "3b", 0, 0, 0.5], ["O", "6c", 0, 0, 0.3875]]}}, "values": {"volume_Å3_per_atom": 10.83, "density_g_per_cm3": 7.57, "formation_energy_eV_per_atom": -1.181, "band_gap_eV": 0.0, "magnetic_order": "none"}, "notes_on_the_results": {"notes": ["Relaxed CoPdO₂: space group R-3m, 4 atoms in the primitive cell, 10.83 Å³ per atom, 7.57 g/cm³", "Neighbours: Co has 6 O at 1.92 Å [CoO₆ octahedron, angles 83 to 97°]. Pd has 2 O at 2.04 Å (180° apart) and 6 Pd at 2.89 Å. O has 3 Co at 1.92 Å and 1 Pd at 2.04 Å. The shortest Co–Co distance is 2.89 Å and Co–Pd 3.43 Å.", "Formation energy: −1.181 eV per atom, from ferromagnetic fcc Co (space group Fm-3m; LAK puts this form 66 meV per atom lower than hcp Co), fcc Pd (space group Fm-3m, ferromagnetic in LAK, unlike the real metal) and O₂ molecules.", "Magnetism: no moments.", "This is the lowest state found from 12 collinear starts. On the structure relaxed from parallel spins, rougher runs with fewer k-points give the states these energies in meV per Co, by the share of Co–Co pairs that are opposed: no moments, 0; 2/3 at 2.89 Å and 2/3 at 6.23 Å (2.6 μB on Co), +1006; parallel (2.8 μB on Co), +1175; none at 2.89 Å and all at 6.23 Å (2.9 μB on Co), +1350. With each relaxed and with the full k-points, the best magnetic state is antiferromagnetic, with moments of up to 2.9 μB, and lies 901 meV per Co higher. The list leaves out further states, from +1333 up.", "Band gap (LAK): none, so it is a metal. The density of states at the Fermi level, averaged over about 0.1 eV, is 0.14 per eV per atom."]}, "run_times": {"this_calculation": ["VASP, LAK single point, 15 runs (light settings): from 48 s (4 atoms, 392 k-points) to 84 min (8 atoms, 196 k-points, spin-polarised) on 4 vCPUs (AMD EPYC), summing to 2.6 h.", "VASP, LAK single point, 2 runs (8 atoms, 675 k-points, spin-polarised): 4.8 to 4.9 min each on 16 vCPUs (Intel Xeon).", "The learned potential PET-OMat, finite-difference Hessian to precondition DFT's relaxation, 12 runs: from 7 s to 12 s (both of those: 4 atoms) on 4 vCPUs (AMD EPYC), summing to 1.9 min.", "VASP, LAK relaxation, 12 runs: from 2.4 min (4 atoms, 578 k-points, spin-polarised, 4 steps) to 63 min (8 atoms, 210 k-points, spin-polarised, 3 steps) on 16 vCPUs, summing to 3.9 h.", "VASP, LAK single point with band energies (4 atoms, 1,323 k-points, bands at 267 k-points): 88 s on 16 vCPUs (AMD EPYC).", "Together these used 76 vCPU-hours."]}}